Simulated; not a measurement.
{"material": "amorphous SiO₂/largely crystalline HfO₂ with an oxide layer of 50% Ra and 50% Zr", "family": "dipole layers between amorphous silica and largely crystalline hafnia", "design": {"dopant": "Zr", "codopant": "Ra", "share": 50}, "added_cations_1e14_per_cm2": {"Ra": 3.63, "Zr": 3.63}, "method": "Learned potentials made this structure. NEP89 quenched the two films, and PET-MAD relaxed them, and then, with every mass set to 25 u, melted the middle of the stack at 5000 K, held it at 3200 K for 4.5 ps, cooled it to 1400 K in 9 ps and then to 100 K, and relaxed it. r²SCAN at 500 eV (PAW, Γ point, dipole correction) then relaxed it for up to 12 steps, towards 0.12 eV/Å. Atoms tagged 0 stayed where the potentials put them, and those tagged 2 moved as one body. The undoped stacks' and crystalline oxides' values were calculated beforehand in the DFT code, with the same PAW files. A threshold shift is the vacuum step of a blank, which is the same stack with a layer of HfO₂, less this stack's.", "check_against_measurements": "This method missed its check: for six elements, differences between mean shifts were 0.32 V off, where 0.25 was allowed and predicting no change gives 0.44. That supports a large change's direction, and not its size. The other quantities are unchecked. No measured shift was compared for Ra. No measured shift was compared for Zr.", "limits": "There is no silicon channel, gate metal or fixed charge, and the layer was put at the interface by hand. The potentials have no explicit long-range electrostatics. PET-MAD's energies favour large dipoles more than r²SCAN's do, so it probably exaggerates differences between layers. The slab's free faces can set its gap. The melt's height is fixed by an assumed volume for each oxide, which the added thickness mostly repeats.", "note": "This is one small glass. Its step scatters from glass to glass by 0.6 to 1.2 V, depending on the layer, so only the mean of many is a prediction. A state's shares are as the DFT code divides it among the atoms, and another division would give other shares.", "zero_of_the_shifts": "The blank only adds HfO₂ to HfO₂, which should shift nothing, yet its vacuum step lies 0.26 ± 0.05 V from that of the stack with no layer, for an unknown cause. So the zero of these shifts is unsure by about that much, and those from the blank were mostly more negative than the measured ones.", "threshold_shift_of_all_cells_V": {"mean": -0.737, "standard_error": 0.071, "cells": 128, "mean_from_the_stack_with_no_layer": -0.472}, "r2SCAN": {"vacuum_step_hafnia_less_silica_eV": -0.57, "slab_gap_eV": 4.156, "highest_filled_state_shares": {"O": 0.94, "Si": 0.03, "Hf": 0.01, "Ra": 0.01, "Zr": 0.01}, "lowest_empty_state_shares": {"O": 0.39, "Si": 0.0, "Hf": 0.6, "Ra": 0.0, "Zr": 0.0}, "threshold_shift_V": -0.819, "largest_force_left_eV_per_angstrom": 0.082, "dopants": {"Ra": {"effective_coordination_number": 5.87, "oxygen_bond_angstrom": 2.804, "share_of_its_oxygens_on_Si": 0.46, "share_of_its_oxygens_on_Hf": 0.46}, "Zr": {"effective_coordination_number": 5.44, "oxygen_bond_angstrom": 2.087, "share_of_its_oxygens_on_Si": 0.25, "share_of_its_oxygens_on_Hf": 0.65}}, "Si_O_Si_bridges": 44, "oxygens_on_one_Si": 8, "O_O_bonds": 0}, "structure_from_the_learned_potentials": {"cell_angstrom": [10.5, 10.5, 29.0], "elements": "O O O Si O O Si Si O O O O O O Si O O Si Si O O O Si O O Si Si Si Si O O O Si Si O O O O O O O O O Si O Si O O O O O O Si Si Si O Si O Si O Si O O Si O Si Si O O O O O O O Hf O O O Hf O O O Hf O O O O Hf Hf Hf O Hf Hf Hf O Hf Hf O Hf O Hf Hf O O O Hf Hf O O O O O Hf O O O Hf O O O Hf Hf O Hf O Hf Hf O O O O O O O O O Hf O O O O O O O Ra Zr O O Zr O Ra O O O O Ra O Ra Zr O Zr O O O", "tags": "00101011101100111000011000001111010101111000110011001100011111110000110021212221121112122211212111211121221221111212221222212111111222112222121211111111111111111111", "positions_angstrom": [[1.993, 1.491, 8.611], [4.124, 2.274, 7.214], [0.844, 0.116, 10.967], [9.264, 4.665, 5.689], [9.178, 9.158, 10.038], [5.684, 2.677, 5.182], [4.558, 9.874, 9.27], [3.48, 3.21, 10.988], [7.486, 4.353, 11.515], [8.797, 4.752, 7.244], [5.027, 8.38, 9.736], [0.974, 5.675, 9.346], [2.145, 7.383, 7.674], [10.11, 0.345, 8.366], [6.205, 4.831, 10.62], [0.148, 8.482, 12.333], [3.648, 3.414, 9.41], [0.971, 0.713, 7.603], [4.201, 2.12, 5.608], [4.209, 0.537, 5.246], [8.827, 8.846, 5.699], [3.174, 1.702, 11.528], [8.719, 10.317, 8.974], [0.707, 1.694, 6.32], [6.186, 9.282, 5.678], [2.077, 8.446, 6.441], [9.853, 7.606, 6.009], [4.667, 9.713, 6.067], [2.454, 0.197, 11.311], [4.694, 7.925, 12.483], [8.869, 3.419, 9.487], [6.589, 4.524, 9.055], [0.854, 7.152, 8.638], [8.934, 3.717, 11.083], [7.365, 2.613, 7.313], [4.902, 4.03, 11.361], [4.688, 10.034, 7.655], [5.376, 9.64, 14.65], [1.882, 6.364, 11.772], [0.962, 8.206, 9.84], [6.251, 7.165, 14.514], [10.065, 7.369, 7.635], [2.804, 2.816, 5.035], [7.881, 3.848, 8.231], [3.119, 10.046, 9.975], [8.168, 1.662, 13.211], [1.689, 9.894, 7.046], [1.978, 3.761, 7.312], [10.152, 4.778, 11.399], [6.114, 6.418, 10.941], [3.549, 8.567, 5.766], [7.71, 10.076, 7.702], [5.057, 8.166, 14.141], [1.149, 5.241, 10.895], [2.926, 2.761, 8.181], [8.186, 3.61, 5.016], [1.425, 3.113, 5.927], [5.449, 0.486, 10.071], [6.752, 0.292, 11.021], [8.841, 0.362, 13.756], [5.667, 7.98, 11.169], [9.166, 2.518, 12.142], [2.621, 9.796, 12.66], [0.096, 9.145, 10.855], [9.304, 6.249, 5.273], [7.235, 2.443, 5.691], [7.643, 9.903, 6.092], [7.726, 0.898, 5.4], [7.947, 0.777, 10.024], [2.08, 3.959, 11.325], [0.268, 4.088, 5.356], [0.856, 7.983, 5.458], [8.268, 4.931, 23.931], [9.336, 10.054, 18.189], [1.723, 3.178, 23.555], [6.669, 4.497, 16.535], [8.265, 1.431, 23.927], [0.252, 10.179, 22.17], [9.638, 8.428, 22.456], [9.42, 1.347, 20.202], [4.159, 8.386, 20.346], [0.25, 3.18, 22.168], [5.456, 8.45, 18.752], [6.764, 1.379, 20.174], [4.479, 1.725, 16.678], [2.975, 10.186, 21.972], [6.866, 8.433, 20.18], [1.724, 10.179, 23.558], [1.724, 6.677, 23.551], [6.975, 6.678, 23.559], [1.383, 6.707, 18.293], [2.989, 3.35, 19.887], [4.39, 8.431, 22.454], [0.292, 8.523, 18.561], [3.018, 8.431, 23.924], [8.019, 10.164, 19.829], [8.05, 6.671, 19.794], [9.398, 8.464, 20.29], [6.971, 3.178, 23.556], [9.398, 6.854, 18.268], [7.943, 3.079, 19.852], [10.491, 5.098, 18.257], [0.575, 1.43, 23.983], [6.884, 4.805, 19.519], [3.018, 4.928, 23.922], [9.638, 1.429, 22.456], [10.462, 1.402, 18.288], [5.827, 8.432, 23.984], [5.5, 3.178, 22.166], [3.9, 1.401, 20.184], [1.656, 8.366, 20.093], [2.472, 2.66, 14.977], [5.393, 1.322, 18.433], [2.977, 6.68, 21.968], [3.528, 7.738, 14.714], [5.503, 6.68, 22.169], [4.385, 1.428, 22.456], [0.577, 4.932, 23.981], [1.599, 4.794, 19.765], [8.226, 10.179, 21.973], [6.973, 10.179, 23.556], [9.636, 4.929, 22.456], [8.268, 8.429, 23.929], [5.522, 5.213, 17.936], [0.577, 8.426, 23.982], [2.743, 6.592, 19.856], [2.872, 10.033, 19.889], [4.013, 6.89, 18.191], [6.611, 10.084, 18.196], [1.223, 6.649, 14.585], [6.642, 6.941, 18.124], [8.225, 6.679, 21.973], [0.252, 6.678, 22.162], [5.826, 4.929, 23.981], [7.161, 2.341, 17.969], [1.315, 10.442, 18.726], [4.389, 4.929, 22.452], [5.824, 1.428, 23.982], [2.971, 3.174, 21.969], [3.017, 1.43, 23.932], [9.5, 3.252, 18.507], [8.222, 3.182, 21.972], [1.846, 2.519, 18.308], [5.504, 10.18, 22.163], [5.752, 4.693, 14.182], [1.902, 7.793, 13.098], [9.868, 1.709, 16.438], [1.303, 8.519, 16.683], [8.308, 3.145, 16.473], [6.812, 1.306, 12.29], [2.956, 0.051, 15.416], [4.043, 5.086, 16.312], [7.834, 2.762, 14.414], [4.11, 10.017, 18.305], [9.351, 5.062, 20.268], [8.059, 9.226, 15.503], [4.1, 5.054, 20.353], [0.434, 3.957, 14.253], [3.073, 3.311, 16.695], [4.483, 3.422, 18.497], [2.292, 6.732, 16.355], [1.511, 4.817, 16.747], [6.747, 9.193, 11.48], [9.472, 4.702, 16.433]]}, "structure_after_r2SCAN": {"cell_angstrom": [10.5, 10.5, 29.0], "elements": "O O O Si O O Si Si O O O O O O Si O O Si Si O O O Si O O Si Si Si Si O O O Si Si O O O O O O O O O Si O Si O O O O O O Si Si Si O Si O Si O Si O O Si O Si Si O O O O O O O Hf O O O Hf O O O Hf O O O O Hf Hf Hf O Hf Hf Hf O Hf Hf O Hf O Hf Hf O O O Hf Hf O O O O O Hf O O O Hf O O O Hf Hf O Hf O Hf Hf O O O O O O O O O Hf O O O O O O O Ra Zr O O Zr O Ra O O O O Ra O Ra Zr O Zr O O O", "tags": "00101011101100111000011000001111010101111000110011001100011111110000110021212221121112122211212111211121221221111212221222212111111222112222121211111111111111111111", "positions_angstrom": [[1.993, 1.491, 8.611], [4.124, 2.274, 7.214], [0.838, 0.161, 10.874], [9.264, 4.665, 5.689], [9.169, 9.153, 10.005], [5.684, 2.677, 5.182], [4.575, 9.889, 9.263], [3.48, 3.264, 10.936], [7.483, 4.365, 11.47], [8.797, 4.752, 7.244], [5.068, 8.392, 9.658], [0.968, 5.681, 9.321], [2.145, 7.383, 7.674], [10.11, 0.345, 8.366], [6.218, 4.871, 10.579], [0.147, 8.533, 12.272], [3.653, 3.472, 9.363], [0.971, 0.713, 7.603], [4.201, 2.12, 5.608], [4.209, 0.537, 5.246], [8.827, 8.846, 5.699], [3.192, 1.744, 11.426], [8.714, 10.327, 8.97], [0.707, 1.694, 6.32], [6.186, 9.282, 5.678], [2.077, 8.446, 6.441], [9.853, 7.606, 6.009], [4.667, 9.713, 6.067], [2.444, 0.258, 11.234], [4.616, 8.027, 12.345], [8.871, 3.41, 9.466], [6.597, 4.557, 9.012], [0.854, 7.152, 8.638], [8.934, 3.725, 11.064], [7.365, 2.613, 7.313], [4.898, 4.084, 11.294], [4.688, 10.034, 7.655], [5.496, 9.647, 14.529], [1.853, 6.376, 11.764], [0.965, 8.234, 9.806], [6.197, 7.109, 14.254], [10.065, 7.369, 7.635], [2.804, 2.816, 5.035], [7.881, 3.848, 8.231], [3.127, 10.049, 9.936], [8.185, 1.726, 13.202], [1.689, 9.894, 7.046], [1.978, 3.761, 7.312], [10.126, 4.822, 11.358], [6.132, 6.45, 10.904], [3.549, 8.567, 5.766], [7.71, 10.076, 7.702], [5.075, 8.207, 13.997], [1.133, 5.264, 10.877], [2.926, 2.761, 8.181], [8.186, 3.61, 5.016], [1.425, 3.113, 5.927], [5.458, 0.505, 10.057], [6.759, 0.322, 11.023], [8.806, 0.421, 13.786], [5.675, 8.008, 11.11], [9.2, 2.527, 12.102], [2.609, 9.917, 12.599], [0.094, 9.186, 10.809], [9.304, 6.249, 5.273], [7.235, 2.443, 5.691], [7.643, 9.903, 6.092], [7.726, 0.898, 5.4], [7.954, 0.793, 10.011], [2.063, 3.976, 11.261], [0.268, 4.088, 5.356], [0.856, 7.983, 5.458], [8.32, 5.354, 23.672], [9.409, 10.483, 17.926], [1.776, 3.601, 23.296], [6.724, 4.819, 16.326], [8.318, 1.854, 23.667], [0.304, 10.602, 21.91], [9.691, 8.851, 22.197], [9.473, 1.763, 19.963], [4.227, 8.814, 20.097], [0.302, 3.603, 21.908], [5.506, 8.857, 18.504], [6.812, 1.789, 19.956], [4.639, 2.136, 16.427], [3.027, 10.609, 21.712], [6.923, 8.828, 19.926], [1.776, 10.602, 23.298], [1.777, 7.1, 23.291], [7.027, 7.102, 23.299], [1.375, 7.08, 18.094], [3.067, 3.754, 19.643], [4.443, 8.854, 22.194], [0.374, 8.947, 18.296], [3.071, 8.854, 23.664], [8.093, 10.57, 19.561], [8.099, 7.091, 19.524], [9.458, 8.894, 20.041], [7.023, 3.601, 23.296], [9.415, 7.309, 17.996], [7.988, 3.462, 19.608], [10.496, 5.503, 18.011], [0.628, 1.853, 23.724], [6.966, 5.213, 19.257], [3.071, 5.351, 23.662], [9.69, 1.852, 22.196], [10.536, 1.811, 18.027], [5.879, 8.856, 23.724], [5.552, 3.601, 21.906], [3.969, 1.798, 19.952], [1.732, 8.774, 19.83], [2.75, 3.126, 14.686], [5.462, 1.705, 18.19], [3.029, 7.104, 21.708], [3.54, 7.909, 14.59], [5.555, 7.104, 21.909], [4.438, 1.851, 22.196], [0.63, 5.355, 23.722], [1.675, 5.18, 19.531], [8.278, 10.602, 21.713], [7.026, 10.602, 23.296], [9.688, 5.352, 22.197], [8.321, 8.852, 23.67], [5.584, 5.603, 17.67], [0.63, 8.849, 23.722], [2.778, 6.983, 19.613], [2.935, 10.447, 19.629], [4.023, 7.314, 17.945], [6.671, 10.474, 17.974], [1.207, 6.9, 14.506], [6.676, 7.353, 17.842], [8.277, 7.102, 21.714], [0.305, 7.101, 21.902], [5.878, 5.352, 23.721], [7.268, 2.674, 17.749], [1.365, 10.847, 18.506], [4.442, 5.352, 22.192], [5.877, 1.851, 23.722], [3.024, 3.598, 21.709], [3.069, 1.854, 23.672], [9.553, 3.648, 18.278], [8.274, 3.606, 21.712], [1.934, 2.862, 18.114], [5.557, 10.603, 21.903], [5.578, 4.569, 14.025], [1.949, 7.91, 13.008], [10.076, 2.243, 16.177], [1.443, 8.898, 16.492], [8.367, 3.525, 16.271], [6.825, 1.357, 12.267], [3.156, 0.312, 15.229], [4.083, 5.448, 16.144], [7.847, 2.917, 14.3], [4.165, 10.426, 18.041], [9.427, 5.511, 20.006], [8.099, 9.001, 15.33], [4.171, 5.476, 20.1], [0.468, 4.223, 14.148], [3.142, 3.659, 16.487], [4.571, 3.809, 18.272], [2.365, 7.034, 16.215], [1.564, 5.121, 16.596], [6.76, 9.212, 11.432], [9.475, 5.155, 16.233]]}, "run_times": ["melt and quench of 2 cells with the learned potential PET-MAD, 64 runs (164 atoms): 1,951 to 5,797 s each on 4 vCPUs (AMD EPYC, Intel Xeon).", "r²SCAN relaxation, 128 runs (164 atoms): 260 to 1,866 s each on 16 vCPUs (AMD EPYC, Intel Xeon).", "HSE06 single point, 4 runs (164 atoms): 632 to 1,075 s each on 16 vCPUs (AMD EPYC, Intel Xeon)."]}